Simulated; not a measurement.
{"formula": "Sc6Rh2Al", "space_group": "Immm", "property": "plasma frequency and Fermi velocity", "method": {"name": "r²SCAN", "program": "The DFT code and BoltzTraP2 26.3.1", "known_error": "In our tests on 28 metals, its plasma frequencies missed the measured ones by 13% in the median and were mostly too high, most of all in the magnets Fe and FeSn, at 1.7 and 2.6 times the measured."}, "notes": ["BoltzTraP2 interpolated the bands from 677 irreducible k-points. The sums over the Fermi surface are at 300 K, without spin–orbit coupling. The plasma frequency is Drude's, unscreened. All electrons are taken to have one mean free path λ, which isn't calculated. Correlations that make electrons heavier are left out."], "structure": {"cell": {"a": 8.812, "b": 8.776, "c": 9.623}, "sites": [["Sc", "8l", 0, 0.2004, 0.1719], ["Sc", "8m", 0.3008, 0, 0.2394], ["Sc", "8n", 0.3175, 0.2848, 0], ["Rh", "4e", 0.1694, 0, 0], ["Rh", "4i", 0, 0, 0.3624], ["Al", "2b", 0, 0.5, 0.5], ["Al", "2d", 0.5, 0, 0.5]], "relaxed_in": "r²SCAN", "starting_structure": "a calculated one from the Alexandria database"}, "values": {"plasma_frequency_eV": 1.52, "rms_fermi_velocity_1e5_m_per_s": 1.34, "resistivity_times_mean_free_path_1e-16_ohm_m2": 32.2, "lowest_plasma_frequency_eV": 1.27, "highest_plasma_frequency_eV": 1.78, "resistivity_times_mean_free_path_along_best_axis_1e-16_ohm_m2": 23.5, "resistivity_times_mean_free_path_along_worst_axis_1e-16_ohm_m2": 41.3}, "ground_state": {"method": "r²SCAN", "program": "dft", "energy_above_hull_meV_per_atom": 18, "magnetic_order": "none"}, "notes_on_the_results": {"notes": ["The plasma frequency is 1.78 eV along b, 1.47 along a and 1.27 along c, with a root mean square of 1.52. On their own k-mesh, these sums have 1.01 states per eV and atom at the Fermi level.", "The resistivity times λ is 23.5 × 10⁻¹⁶ Ω m² along b, 37.5 along a and 41.3 along c, with a harmonic mean of 32.2."]}, "run_times": {"this_property": ["r²SCAN single point with band energies, 7 runs (18 atoms, 5×5×5 k-mesh): from 12 s (bands at 38 k-points) to 56 s (bands at 677 k-points) on 16 vCPUs (AMD EPYC), summing to 3.5 min.", "BoltzTraP2, band interpolation and Boltzmann transport, 4 runs (18 atoms, 8 bands): from 3 s (38 irreducible k-points) to 5 s (677 irreducible k-points) on 4 vCPUs (Intel Xeon), summing to 15 s.", "Together these used 58 vCPU-minutes."]}}